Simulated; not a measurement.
{"formula": "BaCa2RhO5", "space_group": "Immm", "property": "relaxed structure and formation energy", "method": {"name": "r²SCAN", "program": "dft", "known_error": "On oxides and halides in our tests, it missed measured formation enthalpies by 0.07 eV per atom and volumes by 1% on average. Its competing phases and elements may have used any of our builds. Put on one zero, their energies agreed within 0.13 meV per atom in nine of ten, but about one magnetic run in fifty ended in another state."}, "notes": ["A learned potential took the relaxation's first steps, and DFT finished it. No distortion of lower symmetry was looked for, except any that an order of spins or orbitals brings, so the crystal may be unstable against one.", "The hull is built from a list of measured and predicted phases of these elements, in the same method. Most of those were relaxed by a learned potential and then loosely by DFT, which in a few left the potential's cell as it was.", "In our tests the cohesive energies of 22 transition metals missed by 0.4 eV per atom on average, and a compound carries its elements' errors in proportion.", "A label such as O1 counts that element's sites, in the structure's order.", "The formation energy is relative to bcc Ba, fcc Ca, fcc Rh and O₂ molecules.", "Our list of phases has no other structure of this formula, so none was compared.", "Its gap is called direct or indirect in the zone of the magnetic cell, which is 4 times as large as the crystal's primitive cell and folds its bands.", "The calculation leaves out spin–orbit coupling, which is strong on Rh, and can change or remove the moments, and with them the order and any gap.", "r²SCAN can choose the wrong magnetic order, or give one to a crystal that really has none."], "caution": "Some of these results are doubtful; see the notes after them.", "structure": {"cell": {"a": 3.774, "b": 5.823, "c": 11.277}, "sites": [["Ba", "2a", 0, 0, 0], ["Ca", "4j", 0.5, 0, 0.2862], ["Rh", "2c", 0.5, 0.5, 0], ["O", "2d", 0.5, 0, 0.5], ["O", "8l", 0, 0.2344, 0.3648]], "relaxed_in": "r²SCAN", "before_relaxation": {"source": "a calculated one, made by putting other elements into a structure from the Materials Project or the Crystallography Open Database and relaxing it with the learned potential PET-OMat", "space_group": "Immm", "cell": {"a": 3.831, "b": 5.869, "c": 11.356}, "sites": [["Ba", "2a", 0, 0, 0], ["Ca", "4j", 0.5, 0, 0.2866], ["Rh", "2c", 0.5, 0.5, 0], ["O", "2d", 0.5, 0, 0.5], ["O", "8l", 0, 0.2346, 0.3649]]}}, "values": {"formation_energy_eV_per_atom": -2.451, "energy_above_hull_meV_per_atom": 17, "cohesive_energy_eV_per_atom": 5.32, "band_gap_eV": 0.24, "gap_is_direct": false, "least_direct_gap_eV": 0.28, "density_g_per_cm3": 5.37, "volume_Å3_per_atom": 13.77, "magnetic_order": "antiferromagnetic", "kind_of_order_is_decided_in_this_method": true, "net_moment_μB_per_formula_unit": 0.0, "dimensions_of_bonding": 3, "is_polar": false, "nearest_neighbours_Å": {"Rh–O": 1.89, "Ca–O": 2.3, "Ba–O": 2.88}, "neighbours": {"Ba": "10 O (8 at 2.88 and 2 at 2.91 Å)", "Ca": "7 O (2 at 2.30, 1 at 2.41 and 4 at 2.49 Å)", "Rh": "6 O (2 at 1.89 and 4 at 2.05 Å) [RhO₆ octahedron, angles 84 to 96°]", "O1": "2 Rh at 1.89 Å (180° apart), 2 Ca at 2.41 Å and 2 Ba at 2.91 Å", "O2": "1 Rh at 2.05 Å, 3 Ca (1 at 2.30 and 2 at 2.49 Å) and 2 Ba at 2.88 Å"}, "shortest_distances_of_other_pairs_Å": {"Ca–Rh": 3.06, "Ba–Rh": 3.47, "Ca–Ca": 3.56, "Ba–Ca": 3.74, "Ba–Ba": 3.77, "Rh–Rh": 3.77}, "lowest_mixture_of_other_formulas": [{"formula": "CaO", "space_group": "Fm-3m", "share_of_atoms": 0.389, "formation_energy_eV_per_atom": -3.219, "structure_is_from": "the Materials Project"}, {"formula": "Ba9Rh8O24", "space_group": "R-3c", "share_of_atoms": 0.38, "formation_energy_eV_per_atom": -1.952, "structure_is_from": "the Materials Project"}, {"formula": "Ba3CaRh2O9", "space_group": "C2/c", "share_of_atoms": 0.139, "formation_energy_eV_per_atom": -2.142, "structure_is_by_analogy": true}, {"formula": "CaRhO3", "space_group": "Cmcm", "share_of_atoms": 0.093, "formation_energy_eV_per_atom": -1.919, "structure_is_from": "the Materials Project"}], "energy_above_that_mixture_meV_per_atom": 17}, "notes_on_the_results": {"notes": ["Through its 10 O, Ba shares faces with 2 Ba, 4 Ca and 4 Rh, edges with 4 Ca, and corners with 2 Ba and 8 Ca. Through its 7 O, Ca shares faces with 2 Ba and 2 Rh, edges with 2 Ba and 6 Ca, and corners with 4 Ba, 1 Ca and 2 Rh. Through its 6 O, Rh shares faces with 4 Ba and 4 Ca, and corners with 4 Ca and 2 Rh (Rh–O–Rh 180°).", "In its magnetic order, a distortion shifts atoms by up to 0.02 Å, which is averaged out in the structure that is given. Before that averaging, Rh has 6 O (1 at 1.87, 1 at 1.90 and 4 at 2.05 Å).", "Without a U, the gap in r²SCAN of a compound with moments on an open d shell can be several times too narrow."]}, "run_times": {"relaxation_and_ground_state": ["r²SCAN single point, 7 runs (9 atoms): from 10 s (243 k-points, light settings) to 20 s (324 k-points, spin-polarised, light settings) on 4 vCPUs (AMD EPYC), summing to 1.9 min.", "r²SCAN single point, 9 runs (spin-polarised): from 12 s (18 atoms, 120 k-points, light settings) to 35 s (36 atoms, 100 k-points) on 16 vCPUs (AMD EPYC), summing to 2.7 min.", "r²SCAN relaxation, 4 runs (spin-polarised): from 13 s (9 atoms, 320 k-points, 5 steps) to 27 s (18 atoms, 360 k-points, 4 steps) on 16 vCPUs (AMD EPYC), summing to 85 s.", "r²SCAN single point with band energies, 2 runs (36 atoms, 100 k-points, spin-polarised): 55 s (bands at 43 k-points) and 76 s (bands at 99 k-points) on 16 vCPUs (AMD EPYC).", "Together these used 1.8 vCPU-hours."]}}